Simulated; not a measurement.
{"material": "amorphous SiO₂/largely crystalline HfO₂ with an oxide layer of 75% Li and 25% Ta", "family": "dipole layers between amorphous silica and largely crystalline hafnia", "design": {"dopant": "Ta", "codopant": "Li", "share": 75}, "added_cations_1e14_per_cm2": {"Li": 5.44, "Ta": 1.81}, "method": "Learned potentials made this structure. NEP89 quenched the two films, and PET-MAD relaxed them, and then, with every mass set to 25 u, melted the middle of the stack at 5000 K, held it at 3200 K for 4.5 ps, cooled it to 1400 K in 9 ps and then to 100 K, and relaxed it. r²SCAN at 500 eV (PAW, Γ point, dipole correction) then relaxed it for up to 12 steps, towards 0.12 eV/Å. Atoms tagged 0 stayed where the potentials put them, and those tagged 2 moved as one body. The undoped stacks' and crystalline oxides' values were calculated beforehand in the DFT code, with the same PAW files. A threshold shift is the vacuum step of a blank, which is the same stack with a layer of HfO₂, less this stack's.", "check_against_measurements": "This method missed its check: for six elements, differences between mean shifts were 0.32 V off, where 0.25 was allowed and predicting no change gives 0.44. That supports a large change's direction, and not its size. The other quantities are unchecked. No measured shift was compared for Li.", "limits": "There is no silicon channel, gate metal or fixed charge, and the layer was put at the interface by hand. The potentials have no explicit long-range electrostatics. PET-MAD's energies favour large dipoles more than r²SCAN's do, so it probably exaggerates differences between layers. The slab's free faces can set its gap. The melt's height is fixed by an assumed volume for each oxide, which the added thickness mostly repeats.", "note": "This is one small glass. Its step scatters from glass to glass by 0.6 to 1.2 V, depending on the layer, so only the mean of many is a prediction. A state's shares are as the DFT code divides it among the atoms, and another division would give other shares.", "zero_of_the_shifts": "The blank only adds HfO₂ to HfO₂, which should shift nothing, yet its vacuum step lies 0.26 ± 0.05 V from that of the stack with no layer, for an unknown cause. So the zero of these shifts is unsure by about that much, and those from the blank were mostly more negative than the measured ones.", "threshold_shift_of_all_cells_V": {"mean": -0.899, "standard_error": 0.077, "cells": 127, "mean_from_the_stack_with_no_layer": -0.644}, "r2SCAN": {"vacuum_step_hafnia_less_silica_eV": -0.699, "slab_gap_eV": 3.81, "highest_filled_state_shares": {"O": 0.95, "Si": 0.0, "Hf": 0.05, "Li": 0.0, "Ta": 0.0}, "lowest_empty_state_shares": {"O": 0.38, "Si": 0.01, "Hf": 0.18, "Li": 0.01, "Ta": 0.43}, "threshold_shift_V": -0.794, "largest_force_left_eV_per_angstrom": 0.291, "dopants": {"Li": {"effective_coordination_number": 2.65, "oxygen_bond_angstrom": 1.985, "share_of_its_oxygens_on_Si": 0.73, "share_of_its_oxygens_on_Hf": 0.6}, "Ta": {"effective_coordination_number": 5.03, "oxygen_bond_angstrom": 1.949, "share_of_its_oxygens_on_Si": 0.3, "share_of_its_oxygens_on_Hf": 0.7}}, "Si_O_Si_bridges": 40, "oxygens_on_one_Si": 16, "O_O_bonds": 0}, "HSE06_on_that_structure": {"vacuum_step_hafnia_less_silica_eV": -0.768, "slab_gap_eV": 4.921}, "structure_from_the_learned_potentials": {"cell_angstrom": [10.5, 10.5, 28.0], "elements": "O Si Si O O Si Si O O Si O O Si O O O O O Si O O O O O O O O O Si O O Si O O O Si Si O O O Si O O O Si O O Si O O Si Si Si O Si O O O O Si O O Si Si Si O Si Si O O O O Hf Hf O Hf Hf O O O Hf Hf O O O O O O O O O O Hf O O O Hf Hf Hf O O O O O O Hf O Hf O O O O O O O O O Hf Hf Hf O O O Hf O O O Hf O O Hf Hf Hf O O Hf O O Hf O O Hf O Hf Li Li O O O O Li O Li Li O Ta O Ta Li O", "tags": "1000101111101001001100001010101011101111000010000101110001101010001001101211121122121222121222211212211122211212112222212111111212112122221111221111111111111111", "positions_angstrom": [[0.208, 0.105, 9.982], [2.773, 7.508, 6.069], [5.548, 6.995, 6.873], [3.584, 1.217, 7.814], [8.373, 2.428, 9.194], [3.217, 6.475, 8.579], [10.078, 5.257, 10.634], [1.481, 7.896, 12.323], [4.725, 10.238, 9.589], [6.076, 9.823, 10.396], [6.836, 3.993, 10.479], [2.497, 7.604, 7.668], [1.61, 0.44, 10.789], [8.548, 8.969, 5.911], [0.393, 4.509, 6.647], [2.198, 5.898, 13.966], [6.854, 7.806, 7.385], [10.115, 5.268, 9.01], [4.01, 1.169, 9.342], [5.934, 9.257, 14.951], [9.142, 8.653, 8.481], [6.147, 5.694, 6.111], [2.276, 0.732, 5.681], [8.913, 0.657, 7.448], [1.263, 2.962, 13.998], [10.33, 0.14, 5.303], [8.588, 8.438, 16.734], [8.212, 4.478, 7.354], [10.228, 0.687, 15.96], [4.796, 1.503, 5.531], [9.369, 6.464, 11.503], [2.027, 4.667, 6.601], [2.996, 7.009, 10.139], [9.925, 2.319, 15.99], [5.021, 2.301, 9.859], [0.05, 9.358, 8.901], [5.434, 3.849, 9.617], [2.597, 1.499, 10.095], [5.972, 0.16, 11.836], [6.318, 8.274, 10.634], [6.69, 4.342, 6.812], [7.545, 0.778, 5.187], [4.416, 7.71, 5.916], [2.776, 3.269, 6.191], [7.344, 0.653, 12.591], [5.593, 3.934, 7.954], [2.401, 5.958, 5.633], [9.656, 5.201, 7.463], [9.346, 6.672, 6.852], [8.07, 1.8, 11.724], [8.824, 0.057, 5.916], [1.661, 1.397, 13.808], [1.921, 8.091, 10.786], [0.693, 8.1, 9.726], [1.202, 10.078, 6.009], [2.55, 5.073, 8.089], [4.798, 6.534, 8.233], [9.39, 3.874, 11.103], [4.435, 4.914, 10.221], [6.364, 1.635, 5.944], [1.021, 5.276, 11.379], [6.475, 1.238, 7.527], [8.12, 3.018, 10.679], [3.366, 1.736, 6.298], [7.773, 1.135, 8.51], [0.888, 9.844, 7.599], [4.683, 8.724, 15.798], [8.456, 7.984, 7.177], [6.737, 3.186, 5.699], [3.135, 1.063, 14.434], [7.358, 0.026, 9.617], [1.851, 8.677, 5.415], [4.42, 3.961, 18.582], [4.537, 2.134, 22.387], [5.378, 1.851, 16.105], [8.191, 4.248, 18.527], [0.904, 8.902, 18.445], [2.786, 0.986, 22.811], [9.999, 4.625, 19.292], [7.588, 6.937, 14.91], [2.784, 10.052, 21.284], [6.289, 10.05, 21.282], [0.627, 10.437, 17.078], [4.536, 3.387, 20.805], [2.509, 9.59, 10.807], [6.288, 8.677, 22.752], [9.787, 8.676, 22.763], [8.047, 8.639, 20.8], [4.998, 7.482, 16.833], [2.784, 6.238, 22.812], [7.806, 2.561, 17.717], [4.536, 0.662, 20.996], [9.784, 4.796, 21.288], [8.036, 5.915, 20.992], [6.287, 0.985, 22.81], [2.731, 9.852, 19.132], [7.996, 8.944, 14.771], [4.536, 7.385, 22.384], [0.33, 6.396, 13.043], [1.028, 8.639, 20.8], [8.039, 3.389, 20.803], [10.223, 5.192, 14.571], [2.544, 7.367, 18.584], [6.281, 9.01, 18.936], [1.035, 0.666, 20.995], [2.783, 4.798, 21.29], [4.535, 5.912, 20.997], [1.01, 5.842, 18.352], [4.592, 4.907, 16.83], [6.288, 3.427, 22.758], [0.596, 0.391, 14.581], [8.038, 0.666, 20.992], [3.773, 2.142, 18.362], [7.247, 4.034, 15.399], [1.035, 3.387, 20.808], [2.782, 8.678, 22.752], [6.286, 6.237, 22.81], [8.038, 2.132, 22.385], [6.286, 4.799, 21.287], [8.261, 8.334, 18.709], [4.537, 8.637, 20.8], [8.657, 0.262, 15.692], [0.69, 7.412, 16.832], [3.584, 1.326, 16.56], [4.113, 9.829, 16.891], [1.936, 2.547, 16.544], [9.626, 9.757, 19.141], [8.038, 7.385, 22.383], [2.636, 4.662, 19.147], [9.782, 3.424, 22.762], [6.339, 5.668, 15.909], [7.324, 2.122, 15.811], [1.033, 7.386, 22.384], [9.926, 7.862, 14.32], [9.783, 6.233, 22.812], [9.786, 10.047, 21.285], [9.786, 0.982, 22.813], [1.034, 5.913, 20.996], [4.238, 8.565, 18.682], [1.995, 5.144, 16.49], [4.878, 5.866, 14.478], [9.472, 6.601, 16.031], [2.786, 3.427, 22.763], [1.035, 2.132, 22.39], [2.815, 4.889, 11.088], [5.005, 0.755, 13.804], [8.179, 9.79, 12.925], [10.087, 4.818, 16.996], [6.845, 1.353, 13.945], [6.265, 4.607, 19.176], [5.236, 6.742, 10.402], [3.335, 8.154, 15.046], [8.056, 7.86, 11.257], [1.157, 8.963, 14.161], [1.376, 0.971, 12.279], [0.74, 3.768, 15.695], [10.043, 7.25, 18.941], [3.302, 6.197, 15.373], [1.814, 2.61, 19.158], [7.804, 6.009, 17.442]]}, "structure_after_r2SCAN": {"cell_angstrom": [10.5, 10.5, 28.0], "elements": "O Si Si O O Si Si O O Si O O Si O O O O O Si O O O O O O O O O Si O O Si O O O Si Si O O O Si O O O Si O O Si O O Si Si Si O Si O O O O Si O O Si Si Si O Si Si O O O O Hf Hf O Hf Hf O O O Hf Hf O O O O O O O O O O Hf O O O Hf Hf Hf O O O O O O Hf O Hf O O O O O O O O O Hf Hf Hf O O O Hf O O O Hf O O Hf Hf Hf O O Hf O O Hf O O Hf O Hf Li Li O O O O Li O Li Li O Ta O Ta Li O", "tags": "1000101111101001001100001010101011101111000010000101110001101010001001101211121122121222121222211212211122211212112222212111111212112122221111221111111111111111", "positions_angstrom": [[0.194, 0.106, 9.953], [2.773, 7.508, 6.069], [5.548, 6.995, 6.873], [3.584, 1.217, 7.814], [8.373, 2.413, 9.213], [3.217, 6.475, 8.579], [10.064, 5.209, 10.616], [1.402, 7.843, 12.324], [4.716, 10.229, 9.574], [6.066, 9.831, 10.394], [6.831, 3.984, 10.474], [2.497, 7.604, 7.668], [1.591, 0.4, 10.769], [8.548, 8.969, 5.911], [0.393, 4.509, 6.647], [2.131, 5.629, 13.849], [6.854, 7.806, 7.385], [10.115, 5.268, 9.01], [4.006, 1.162, 9.343], [5.783, 9.086, 14.896], [9.142, 8.653, 8.481], [6.147, 5.694, 6.111], [2.276, 0.732, 5.681], [8.913, 0.657, 7.448], [1.036, 2.848, 13.907], [10.33, 0.14, 5.303], [8.443, 8.309, 16.645], [8.212, 4.478, 7.354], [10.028, 0.559, 15.925], [4.796, 1.503, 5.531], [9.335, 6.407, 11.47], [2.027, 4.667, 6.601], [2.969, 6.99, 10.146], [9.699, 2.186, 15.959], [5.008, 2.304, 9.858], [0.05, 9.358, 8.901], [5.428, 3.849, 9.617], [2.604, 1.461, 10.124], [5.918, 0.172, 11.824], [6.316, 8.282, 10.625], [6.69, 4.342, 6.812], [7.545, 0.778, 5.187], [4.416, 7.71, 5.916], [2.776, 3.269, 6.191], [7.261, 0.661, 12.639], [5.593, 3.934, 7.954], [2.401, 5.958, 5.633], [9.656, 5.201, 7.463], [9.346, 6.672, 6.852], [8.01, 1.795, 11.761], [8.824, 0.057, 5.916], [1.477, 1.298, 13.771], [1.881, 8.056, 10.797], [0.672, 8.089, 9.722], [1.202, 10.078, 6.009], [2.55, 5.073, 8.089], [4.798, 6.534, 8.233], [9.388, 3.831, 11.106], [4.44, 4.926, 10.218], [6.364, 1.635, 5.944], [1.009, 5.238, 11.339], [6.475, 1.238, 7.527], [8.099, 2.994, 10.7], [3.366, 1.736, 6.298], [7.773, 1.135, 8.51], [0.888, 9.844, 7.599], [4.523, 8.516, 15.706], [8.456, 7.984, 7.177], [6.737, 3.186, 5.699], [2.957, 0.954, 14.363], [7.348, 0.027, 9.615], [1.851, 8.677, 5.415], [4.165, 3.658, 18.504], [4.284, 1.811, 22.261], [5.166, 1.618, 16.134], [7.966, 3.9, 18.281], [0.643, 8.681, 18.345], [2.533, 0.663, 22.685], [9.722, 4.318, 19.152], [7.4, 6.708, 14.939], [2.531, 9.729, 21.157], [6.037, 9.727, 21.156], [0.436, 10.313, 17.028], [4.284, 3.064, 20.679], [2.485, 9.548, 10.812], [6.036, 8.354, 22.626], [9.534, 8.353, 22.637], [7.795, 8.316, 20.674], [4.866, 7.278, 16.756], [2.532, 5.915, 22.686], [7.685, 2.013, 17.862], [4.284, 0.34, 20.87], [9.532, 4.474, 21.162], [7.784, 5.592, 20.866], [6.035, 0.662, 22.684], [2.487, 9.587, 19.006], [7.835, 8.759, 14.733], [4.284, 7.062, 22.258], [0.278, 6.284, 13.016], [0.776, 8.316, 20.674], [7.786, 3.066, 20.677], [10.082, 5.089, 14.49], [2.362, 7.066, 18.492], [6.034, 8.757, 18.835], [0.783, 0.343, 20.868], [2.53, 4.475, 21.164], [4.282, 5.589, 20.871], [0.782, 5.608, 18.304], [4.309, 4.732, 16.802], [6.035, 3.104, 22.632], [0.394, 0.299, 14.531], [7.786, 0.343, 20.866], [3.472, 1.857, 18.288], [7.153, 3.86, 16.166], [0.783, 3.065, 20.682], [2.53, 8.355, 22.626], [6.034, 5.914, 22.684], [7.786, 1.81, 22.259], [6.034, 4.476, 21.161], [7.972, 7.989, 18.596], [4.285, 8.314, 20.674], [8.465, 0.103, 15.653], [0.516, 7.269, 16.732], [3.338, 1.075, 16.492], [3.878, 9.585, 16.774], [1.745, 2.375, 16.4], [9.397, 9.446, 19.037], [7.785, 7.062, 22.257], [2.375, 4.354, 19.034], [9.53, 3.102, 22.635], [6.147, 5.592, 16.092], [7.138, 1.84, 15.976], [0.78, 7.063, 22.258], [9.726, 7.733, 14.221], [9.531, 5.91, 22.686], [9.534, 9.724, 21.159], [9.534, 0.659, 22.687], [0.781, 5.59, 20.87], [3.982, 8.303, 18.588], [1.752, 4.986, 16.388], [4.813, 5.567, 14.495], [9.317, 6.467, 15.972], [2.534, 3.104, 22.637], [0.783, 1.809, 22.264], [2.862, 4.998, 11.182], [4.849, 0.836, 13.751], [8.072, 9.786, 12.967], [9.825, 4.664, 16.89], [6.716, 1.394, 13.964], [6.052, 4.262, 18.997], [5.254, 6.754, 10.388], [3.237, 7.869, 14.932], [8.065, 7.86, 11.219], [0.766, 8.969, 13.911], [1.234, 0.863, 12.247], [0.533, 3.624, 15.614], [9.852, 6.976, 18.82], [3.193, 5.938, 15.303], [1.483, 2.362, 19.025], [7.582, 6.044, 17.588]]}, "run_times": ["melt and quench of 2 cells with the learned potential PET-MAD, 64 runs (160 atoms): 2,686 to 5,239 s each on 4 vCPUs (AMD EPYC, Intel Xeon).", "r²SCAN relaxation, 127 runs (160 atoms): 99 to 911 s each on 16 vCPUs (AMD EPYC, Intel Xeon).", "HSE06 single point, 3 runs (160 atoms): 622 to 738 s each on 16 vCPUs (Intel Xeon)."]}